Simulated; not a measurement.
{"material": "amorphous Ti₆₁Nb₃₉ oxide", "family": "optical oxide films and glasses", "design": {"base": "Nb", "second": "Ti", "second_percent": 61, "third": null, "third_percent": 0, "fourth": null, "fourth_percent": 0}, "nominal_atomic_percent": {"Nb": 12.21, "O": 68.7, "Ti": 19.09}, "method": "One cell of this glass, which learned potentials quenched from the melt and DFT then relaxed. One cell's values scatter about the glass's. Springs kept the hot anions from pairing. So fast a quench leaves more disorder than a real glass has, and the composition may really crystallise or unmix. VASP then calculated the cells in r²SCAN+rVV10 at one k-point, without spin. A cell counts as relaxed if no force is over 0.15 eV/Å. A learned potential proposes how the ions follow a strain or a field, and directions in which it slides are pinned. That can leave one cell's modulus a fifth too high. The moduli are Voigt's averages, an upper bound. Neighbours are counted within 1.32 times the cation's usual distance to its three nearest anions, and their means are over the cations. The mean bond length averages each kind of bond's median. The formation energy is from the elements' crystals and molecules, whose runs had their own cutoff and k-meshes, with no correction. The electrons' responses are plain r²SCAN's. The spectrum is of independent electrons on a finer mesh, with the empty bands raised by HSE06's shift. Tauc's line is fitted where α is 30,000 to 200,000 per cm, and no gap is given where it ends well below the cells' lowest transitions. The index is at 633 nm, from ε∞ in a finite field, with that spectrum's dispersion.", "check_against_measurements": {"summary": "Against measurements on dense films and bulk glasses of oxides and oxynitrides, this method's mean error, and its root-mean-square error in a change, were: density 1% low and 5% (45 cases); Young's modulus 18% low and 21% (29 cases); index 1% high and 3% (34 cases); dielectric constant κ 3% low and 37% (76 cases); Tauc gap 13% low and 23% (31 cases, and 1 with no value). Over amorphous materials of all sorts, they were 1% high and 2% for 50 bond lengths, and 1% high and 13% for 53 coordination numbers. No formation energy or thermal conductivity was compared.", "properties": {"density": {"bar": "met", "least_change_taken_as_resolved": "12%"}, "Young's modulus": {"bar": "missed, with an error in a change of 21% (23% among films), against a bar of 11% and 64% for predicting no change", "least_change_taken_as_resolved": "26%"}, "refractive index": {"bar": "missed, with an error in a change of 4.1% among films, against a bar of 3.5% and 19% for predicting no change", "least_change_taken_as_resolved": "7%"}, "dielectric constant κ": {"bar": "missed, with an error in a change of 37% (45% among films), against a bar of 15% and 90% for predicting no change", "least_change_taken_as_resolved": "57%"}, "Tauc gap": {"bar": "missed, with an error in a change of 23%, against a bar of 9% and 39% for predicting no change", "least_change_taken_as_resolved": "26%"}, "mean bond length": {"bar": "missed, with an error in a change of 2.7% among films, against a bar of 2% and 22% for predicting no change", "least_change_taken_as_resolved": "4%"}, "mean coordination number": {"bar": "missed, with an error in a change of 13% (15% among films), against a bar of 10% and 69% for predicting no change", "least_change_taken_as_resolved": "17%"}}}, "atoms_in_the_cell": {"Nb": 12, "O": 68, "Ti": 19}, "density_g_per_cm3": 4.213, "youngs_modulus_gpa": 99.215, "mean_coordination": 5.613, "mean_bond_length_angstrom": 1.945, "formation_energy_ev_per_atom": -3.1, "static_dielectric_constant": 26.265, "refractive_index": 2.337, "tauc_gap_ev": 4.064, "bulk_modulus_gpa": 87.035, "shear_modulus_gpa": 37.868, "electronic_dielectric_constant": 5.148, "hse06_gap_between_levels_at_gamma_ev": 4.008, "failures": [], "structure_from_the_learned_potential": {"cubic_cell_side_angstrom": 10.702, "positions_angstrom": {"Nb": [[3.737, 0.273, 1.407], [7.875, 8.979, 8.801], [2.753, 5.859, 0.58], [7.336, 5.87, 7.264], [9.343, 3.137, 8.479], [1.089, 1.054, 9.281], [6.76, 1.917, 2.29], [9.64, 6.268, 10.343], [8.03, 4.848, 2.373], [3.432, 3.578, 2.92], [0.235, 7.702, 7.374], [4.746, 9.41, 4.758]], "O": [[1.406, 1.952, 5.415], [7.05, 10.446, 7.889], [1.56, 2.721, 10.038], [7.343, 3.501, 3.613], [4.042, 6.724, 8.254], [0.871, 5.634, 0.973], [7.546, 0.758, 3.465], [4.847, 2.894, 9.699], [9.744, 4.456, 9.871], [4.312, 10.336, 3.26], [2.781, 5.036, 9.564], [9.514, 8.932, 7.918], [8.91, 8.647, 4.01], [3.067, 3.766, 7.449], [9.956, 1.683, 4.356], [9.724, 4.314, 2.189], [0.303, 2.556, 7.709], [9.956, 7.857, 0.901], [6.33, 10.129, 5.336], [1.456, 3.514, 3.269], [2.848, 1.429, 8.172], [5.296, 7.666, 4.238], [8.417, 6.903, 9.09], [3.988, 9.711, 8.759], [0.265, 7.297, 9.455], [6.634, 7.714, 7.343], [4.82, 4.919, 3.618], [8.369, 9.88, 10.275], [6.808, 3.829, 1.119], [0.871, 0.164, 7.457], [8.125, 6.254, 0.978], [0.052, 1.293, 1.773], [2.648, 0.555, 10.649], [6.37, 5.019, 5.936], [1.787, 8.569, 7.663], [5.126, 2.521, 3.181], [4.084, 8.765, 6.518], [0.354, 8.033, 5.477], [8.708, 4.513, 7.412], [3.881, 3.155, 5.114], [8.793, 1.874, 6.971], [3.467, 3.862, 1.14], [8.147, 1.607, 1.019], [0.415, 10.129, 10.241], [3.587, 0.37, 5.903], [4.625, 6.403, 1.006], [6.329, 2.146, 5.92], [8.997, 6.776, 6.433], [2.471, 7.568, 10.676], [8.174, 6.383, 3.495], [6.116, 8.287, 9.739], [2.604, 5.673, 2.834], [5.406, 1.08, 1.132], [9.938, 1.505, 9.709], [2.737, 1.547, 2.63], [0.558, 10.386, 3.971], [6.462, 5.152, 8.818], [3.293, 5.941, 5.75], [0.248, 7.155, 3.123], [6.847, 8.452, 1.891], [7.605, 2.675, 9.213], [2.866, 8.206, 4.148], [4.262, 9.208, 0.968], [10.462, 5.247, 4.551], [0.994, 5.923, 7.359], [9.169, 9.936, 2.03], [1.585, 9.201, 1.87], [9.049, 10.553, 5.753]], "Ti": [[8.542, 8.084, 2.244], [5.506, 7.976, 0.757], [3.89, 6.473, 4.166], [1.231, 8.656, 3.628], [6.4, 3.721, 9.952], [2.954, 2.107, 6.254], [9.262, 10.581, 3.862], [0.905, 8.558, 0.31], [9.46, 0.48, 0.6], [2.929, 10.08, 7.405], [0.625, 5.219, 2.944], [5.787, 3.498, 4.898], [4.941, 8.202, 8.127], [0.877, 1.619, 3.298], [10.448, 1.272, 6.261], [2.767, 5.608, 7.474], [7.382, 0.619, 6.342], [9.656, 6.883, 4.747], [3.125, 3.165, 9.246]]}}, "structure_relaxed_by_dft": {"cubic_cell_side_angstrom": 10.704, "positions_angstrom": {"Nb": [[3.704, 0.239, 1.421], [7.876, 8.975, 8.795], [2.762, 5.853, 0.582], [7.348, 5.867, 7.276], [9.366, 3.136, 8.488], [1.102, 1.043, 9.288], [6.728, 1.92, 2.26], [9.642, 6.266, 10.358], [8.028, 4.863, 2.388], [3.432, 3.588, 2.92], [0.245, 7.71, 7.394], [4.749, 9.432, 4.774]], "O": [[1.406, 1.942, 5.405], [7.059, 10.442, 7.888], [1.572, 2.716, 10.034], [7.333, 3.522, 3.625], [4.049, 6.711, 8.263], [0.868, 5.64, 0.966], [7.548, 0.783, 3.45], [4.866, 2.878, 9.692], [9.747, 4.451, 9.88], [4.303, 10.319, 3.251], [2.798, 5.025, 9.564], [9.526, 8.937, 7.924], [8.959, 8.658, 4.003], [3.073, 3.764, 7.446], [9.945, 1.694, 4.362], [9.718, 4.318, 2.18], [0.319, 2.552, 7.705], [9.969, 7.852, 0.909], [6.334, 10.15, 5.327], [1.453, 3.526, 3.268], [2.859, 1.414, 8.171], [5.291, 7.674, 4.25], [8.428, 6.892, 9.086], [3.999, 9.701, 8.771], [0.259, 7.299, 9.468], [6.643, 7.717, 7.354], [4.804, 4.927, 3.619], [8.382, 9.862, 10.283], [6.82, 3.821, 1.129], [0.864, 0.152, 7.456], [8.109, 6.257, 0.976], [0.014, 1.295, 1.786], [2.633, 0.55, 10.647], [6.367, 5.028, 5.941], [1.812, 8.555, 7.674], [5.119, 2.528, 3.182], [4.1, 8.757, 6.531], [0.354, 8.04, 5.496], [8.717, 4.511, 7.417], [3.88, 3.147, 5.113], [8.807, 1.86, 6.988], [3.481, 3.858, 1.137], [8.095, 1.57, 0.977], [0.412, 10.124, 10.245], [3.577, 0.356, 5.894], [4.621, 6.409, 1.018], [6.33, 2.154, 5.919], [8.987, 6.781, 6.427], [2.469, 7.564, 10.668], [8.181, 6.414, 3.492], [6.129, 8.284, 9.746], [2.598, 5.676, 2.817], [5.365, 1.069, 1.142], [9.956, 1.516, 9.726], [2.724, 1.545, 2.638], [0.558, 10.409, 3.986], [6.462, 5.153, 8.826], [3.292, 5.951, 5.748], [0.272, 7.159, 3.122], [6.846, 8.475, 1.903], [7.611, 2.667, 9.203], [2.846, 8.217, 4.162], [4.266, 9.194, 0.946], [10.452, 5.256, 4.543], [0.992, 5.919, 7.376], [9.179, 9.938, 2.033], [1.608, 9.232, 1.878], [9.039, 10.559, 5.741]], "Ti": [[8.548, 8.092, 2.234], [5.52, 7.974, 0.756], [3.887, 6.492, 4.165], [1.216, 8.678, 3.64], [6.418, 3.714, 9.952], [2.948, 2.111, 6.252], [9.257, 10.612, 3.839], [0.918, 8.564, 0.325], [9.438, 0.477, 0.581], [2.941, 10.079, 7.414], [0.62, 5.232, 2.936], [5.798, 3.516, 4.896], [4.945, 8.188, 8.132], [0.875, 1.637, 3.293], [10.453, 1.244, 6.257], [2.765, 5.605, 7.476], [7.393, 0.644, 6.351], [9.656, 6.906, 4.753], [3.147, 3.162, 9.243]]}}, "run_times": ["melt and quench on the learned potential PET-MAD-S 1.6 (with VASP's single points, to correct its pressure), 6 runs (99 atoms): 5,924 to 7,770 s each on 4 vCPUs (AMD EPYC).", "r²SCAN+rVV10 relaxation in VASP, 6 runs (99 atoms): 345 to 3,491 s each on 16 vCPUs (AMD EPYC, Intel Xeon).", "r²SCAN response to a field in VASP, 4 runs (99 atoms): 1,299 to 3,064 s each on 16 vCPUs (AMD EPYC, Intel Xeon).", "r²SCAN+rVV10 force constants in VASP, 4 runs (99 atoms): 903 to 1,934 s each on 16 vCPUs (AMD EPYC, Intel Xeon).", "r²SCAN+rVV10 elastic constants in VASP, 6 runs (99 atoms): 1,286 to 4,042 s each on 16 vCPUs (AMD EPYC, Intel Xeon).", "HSE06 levels in VASP, 4 runs (99 atoms): 243 to 358 s each on 16 vCPUs (AMD EPYC, Intel Xeon).", "r²SCAN optical spectrum in VASP, 4 runs (99 atoms): 573 to 995 s each on 16 vCPUs (AMD EPYC, Intel Xeon)."]}